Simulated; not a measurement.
{"formula": "LaMn6Al6", "space_group": "Imm2", "property": "electric field gradients and quadrupole couplings", "method": {"name": "r²SCAN", "program": "dft", "known_error": "In our tests on 74 crystals, none a known magnet or with a U, 83 quadrupole couplings lay typically 10% from the measured ones, but small ones can be far off, and in four salts with nearly degenerate d orbitals Fe's Mössbauer splittings were mostly 1.6 to 3 times too large."}, "notes": ["The gradients are for atoms at rest. Vzz is the tensor's principal value of largest size. A coupling is the size of eQVzz/h, for the isotope's tabulated quadrupole moment Q (Stone, IAEA, INDC(NDS)-0833, 2021). A site's number counts its element's sites in the structure's order.", "The gradients are those of the magnetic state, whose order, uneven filling of the orbitals or slight distortion can give a site a gradient or an asymmetry that the structure's symmetry forbids. Where it makes a site's atoms differ, the largest is given. An NQR line leaves out the hyperfine field of that order, which would split it.", "The remaining notes are on the crystal's structure and ground state.", "r²SCAN can give a metal moments that are too large, or that the real one lacks, and can choose the wrong order.", "r²SCAN's large moments on Mn made several metals' volumes over 5% too large in our tests."], "caution": "Some of these results are doubtful; see the notes after them.", "structure": {"cell": {"a": 8.929, "b": 9.143, "c": 5.202}, "sites": [["La", "2a", 0, 0, 0], ["Mn", "4c", 0.2357, 0, 0.4931], ["Mn", "8e", 0.2485, 0.2547, 0.7626], ["Al", "4c", 0.3476, 0, 0.971], ["Al", "4d", 0, 0.2076, 0.5121], ["Al", "4d", 0, 0.3542, 0.031]], "relaxed_in": "r²SCAN", "starting_structure": "a guess, made by putting other elements into a known structure and scaling its cell"}, "values": {"sites": {"La": {"Vzz_1e21_V_per_m2": -5.33, "asymmetry": 0.98, "isotope": "139La", "quadrupole_coupling_size_MHz": 26.6, "highest_NQR_line_MHz": 5.1}, "Mn1": {"Vzz_1e21_V_per_m2": 4.96, "asymmetry": 0.91, "isotope": "55Mn", "quadrupole_coupling_size_MHz": 39.6, "highest_NQR_line_MHz": 10.6}, "Mn2": {"Vzz_1e21_V_per_m2": -5.3, "asymmetry": 0.94, "isotope": "55Mn", "quadrupole_coupling_size_MHz": 42.3, "highest_NQR_line_MHz": 11.3}, "Al1": {"Vzz_1e21_V_per_m2": 0.56, "asymmetry": 0.29, "Vzz_axis": "along c", "isotope": "27Al", "quadrupole_coupling_size_MHz": 1.97, "highest_NQR_line_MHz": 0.581}, "Al2": {"Vzz_1e21_V_per_m2": -2.69, "asymmetry": 0.81, "Vzz_axis": "along a", "isotope": "27Al", "quadrupole_coupling_size_MHz": 9.53, "highest_NQR_line_MHz": 2.6}, "Al3": {"Vzz_1e21_V_per_m2": 2.66, "asymmetry": 0.75, "Vzz_axis": "along c", "isotope": "27Al", "quadrupole_coupling_size_MHz": 9.44, "highest_NQR_line_MHz": 2.6}}}, "ground_state": {"method": "r²SCAN", "program": "dft", "energy_above_hull_meV_per_atom": 53, "magnetic_order": "antiferromagnetic"}, "notes_on_the_results": {"notes": ["By Löwdin's projections, Al1's p orbital along the axis of Vzz holds 0.81 electrons, and the two across it 0.82 each on average; Al2's p orbital along the axis of Vzz holds 1.00 electrons, and the two across it 0.77 each on average; Al3's p orbital along the axis of Vzz holds 0.67 electrons, and the two across it 0.89 each on average. These counts move charge from anions to cations, so they compare only between sites with like neighbours, and to about 0.03 electron. In our tests such counts followed large changes of a gradient, but not always those of about 10%.", "At La, Mn1 and Mn2, a coarser mesh of k-points may change the gradient by up to a quarter, or by 0.04 × 10²¹ V/m² where it is small.", "Where the asymmetry is near 1, Vzz's sign and axis say little.", "The remaining notes are on the crystal's structure and ground state.", "The crystal's relaxation began in space group Immm with 13 atoms in the primitive cell, and didn't keep that symmetry."]}, "run_times": {"this_property": ["r²SCAN single point with electric field gradients, 2 runs (26 atoms, spin-polarised): 77 s (128 k-points) and 1.8 min (224 k-points) on 16 vCPUs (AMD EPYC).", "r²SCAN single point (26 atoms, 224 k-points, spin-polarised): 2.9 min on 16 vCPUs (AMD EPYC).", "Together these used 95 vCPU-minutes."]}}